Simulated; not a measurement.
{"formula": "Ca3GaSb3", "space_group": "Cmce", "property": "refractive index and optical absorption", "method": {"name": "r²SCAN+rVV10 by independent particles, moved to HSE06's gap, without excitons, local fields, phonons or spin–orbit coupling", "program": "dft"}, "notes": ["The remaining notes are on the crystal's structure and ground state.", "The ground state's band edges weren't searched for again with spin–orbit coupling, so its gap with that may be too wide. The ground state's two gaps alone don't show whether spin–orbit coupling has inverted the bands."], "caution": "Some of these results are doubtful; see the notes after them.", "structure": {"cell": {"a": 19.728, "b": 6.582, "c": 12.894}, "sites": [["Ca", "8f", 0, 0.1981, 0.1411], ["Ca", "16g", 0.1768, 0.2056, 0.8733], ["Ga", "8d", 0.4111, 0, 0], ["Sb", "8f", 0, 0.2179, 0.3859], ["Sb", "16g", 0.1626, 0.2263, 0.6274]], "relaxed_in": "r²SCAN+rVV10", "starting_structure": "a calculated one from the Alexandria database"}, "values": {"refractive_index_at_589_nm": null, "onset_of_direct_absorption_at_1_per_μm_eV": null}, "ground_state": {"method": "r²SCAN+rVV10", "program": "dft", "energy_above_hull_meV_per_atom": 16, "magnetic_order": "none"}, "notes_on_the_results": {"notes": ["The unshifted direct gap is under 0.15 eV. The dipoles grow as one over that gap, and a shift doesn't shrink them, so the absorption near the edge can be far too high. So none of the figures in these notes is given as a value.", "Optical spectrum by independent particles, in the DFT code with r²SCAN+rVV10, without excitons, local fields, phonons or spin–orbit coupling. Every transition is moved up by 0.25 eV, which makes the least direct gap 0.38 eV, as in HSE06. That is also its band gap.", "The transition across r²SCAN+rVV10's least direct gap, at Γ, is forbidden or nearly so: its Kane energy 2|p|²/m is under 0.01 eV. The first one at that point whose mean Kane energy is 1 eV or more lies 1.28 eV higher.", "Averaged over polarisations, absorption reaches 1 per μm (10⁴ cm⁻¹) at 1.19 eV, which is 0.80 eV above the band gap of 0.38 eV, and 10 per μm at 1.74 eV. At 589 nm (2.10 eV) it is 17 per μm. Direct absorption that is under 1 per μm, but can still matter in a thick piece, begins at the least direct gap of 0.38 eV.", "Some polarisation reaches 1 per μm at 1.08 eV, and at 1.42 eV all of them do, a spread of 0.34 eV. By axis, it is first reached at 1.42 eV along a, 1.09 eV along b and 1.08 eV along c.", "Up to 7 eV, the mean ε₂, smoothed by 0.1 eV, has a peak of 14 at 3.6 eV.", "With the ions held, the mean permittivity is 11.22 in the static limit, for a long-wave index of 3.35 and a birefringence of 0.105. At 589 nm the mean refractive index is 4.09 (4.24 along a, 4.06 along b and 3.97 along c), with a birefringence of 0.276. That photon's energy lies above the direct gap, so the index there is the real part of a complex one, and can change fast with the wavelength. The mean index doesn't rise from 656 nm to 486, where it is 4.02 and 4.00, so it has no Abbe number.", "Sunlight (AM1.5G) offers 67.1 mA/cm² above the band gap of 0.38 eV, of which a film 500 nm thick on a mirror, with no reflection at its front, absorbs 46.2. With only the radiative loss of a perfect absorber with that gap, the film's efficiency would be 5.7%.", "The shift exceeds the gap that it corrects, so the strength of the absorption near the edge is uncertain. If p, d or f levels of Sb form a band edge, spin–orbit coupling mixes them, which can brighten a weak or forbidden transition, though not one that parity forbids, and can shrink the spread between polarisations.", "The remaining notes are on the crystal's structure and ground state.", "Another structure of this formula, one built by analogy with a form of Ca₃AlSb₃, in space group Pnma, lies 14 meV per atom below the crystal.", "In r²SCAN+rVV10, a gap as narrow as this crystal's is often half the real one, or less."], "on_the_method": {"known_error": "Our tests don't cover a spectrum that fails its checks."}}, "run_times": {"this_property": ["HSE06 single point with band energies, 3 runs (28 atoms, 12 k-points): from 31 s to 71 s (both of those: bands at 4 k-points) on 32 vCPUs, summing to 2.5 min.", "r²SCAN+rVV10 single point with independent-particle optics (28 atoms, 48 k-points, 382 bands, k·p interpolation between the k-points): 60 s on 16 vCPUs (AMD EPYC).", "r²SCAN+rVV10 single point with independent-particle optics (28 atoms, 48 k-points, 1 k-point for the optics, 96 empty bands): 61 s on 16 vCPUs (Intel Xeon).", "Together these used 1.9 vCPU-hours."]}}